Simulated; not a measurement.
{"formula": "Hf2Ir5Si3", "space_group": "Cmc2_1", "property": "Bader charges", "method": {"name": "r²SCAN, with Bader's analysis of the density", "program": "our DFT code", "known_error": "In our tests on over 100 crystals, our DFT code's and VASP's mean charges of an element differed by 0.01 e in the median, and by about 0.3 e at most, in perchlorates, where our DFT code's match a calculation with all the electrons."}, "notes": ["Sites are numbered by element in the order of the structure's list, and are given only where an element's atoms differ by 0.05 e or more.", "A Bader charge is not an oxidation state: in a salt it's usually smaller, and in an alloy it also counts how the atoms share the space.", "Our own script averages the atoms' charges, and gives any maximum of the density on a bond between two like atoms of a non-metal or metalloid to those atoms.", "Electrons between the atoms, as in an electride, count as an atom's unless the density has a maximum there.", "The values leave out spin–orbit coupling."], "values": {"mean_charges_e": {"Hf": 1.85, "Ir": -1.38, "Si": 1.06}, "charges_of_unlike_sites_e": {"Hf1": 1.82, "Hf2": 1.89, "Ir1": -1.43, "Ir2": -1.27, "Ir3": -1.7, "Ir4": -0.65, "Ir5": -1.82, "Si1": 0.9, "Si2": 1.41, "Si3": 0.85}, "mean_basin_volumes_Å3": {"Hf": 12.1, "Ir": 19.5, "Si": 9.2}}, "structure": {"cell": {"a": 3.905, "b": 23.42, "c": 6.542}, "sites": [["Hf", "4a", 0, 0.0229, 0], ["Hf", "4a", 0, 0.3245, 0.0289], ["Ir", "4a", 0, 0.0967, 0.3611], ["Ir", "4a", 0, 0.207, 0.255], ["Ir", "4a", 0, 0.2068, 0.8369], ["Ir", "4a", 0, 0.3738, 0.545], ["Ir", "4a", 0, 0.4448, 0.1652], ["Si", "4a", 0, 0.1119, 0.7491], ["Si", "4a", 0, 0.2671, 0.5446], ["Si", "4a", 0, 0.4575, 0.794]], "relaxed_in": "r²SCAN", "starting_structure": "a calculated one from the Alexandria database"}, "ground_state": {"method": "r²SCAN", "program": "our DFT code", "energy_above_hull_meV_per_atom": 72, "magnetic_order": "none"}, "run_times": {"this_property": ["Our DFT code, r²SCAN single point with Bader charges (20 atoms, 360 k-points): 82 s on 16 vCPUs (Intel Xeon)."]}}